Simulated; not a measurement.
{"formula": "YbMnGe", "space_group": "Pnma", "property": "altermagnetism and spin splitting", "method": {"name": "r²SCAN", "program": "dft", "known_error": "Its classing of a given order agreed with a second analysis for all 137 antiferromagnets in our tests, so it is as sure as the calculated order and structure."}, "notes": ["In the calculated order, spins are opposed in all of the Mn–Mn pairs at 3.08 Å and in none at 4.25 Å. The real crystal's pattern can be another.", "The values leave out spin–orbit coupling.", "The remaining notes are on the crystal's structure and ground state.", "r²SCAN binds trivalent Yb too weakly, by about 0.6 eV for each Yb atom beyond its usual error, and divalent YbCl₂ by 0.4, in our tests against measurement. It also puts Yb's filled 4f levels too high, which narrows the gap of a compound of divalent Yb or closes it.", "r²SCAN can give a metal moments that are too large, or that the real one lacks, and can choose the wrong order.", "r²SCAN's large moments on Mn made several metals' volumes over 5% too large in our tests."], "caution": "The crystal's structure or ground state is in some doubt; see the notes after the results.", "structure": {"cell": {"a": 7.136, "b": 4.249, "c": 7.926}, "sites": [["Yb", "4c", 0.0167, 0.25, 0.1854], ["Mn", "4c", 0.14, 0.25, 0.5632], ["Ge", "4c", 0.2755, 0.25, 0.8871]], "relaxed_in": "r²SCAN", "starting_structure": "a measured one from the Crystallography Open Database"}, "values": {"is_altermagnet": false, "largest_spin_moment_within_a_sphere_μB": 3.89, "best_other_order_less_best_altermagnet_meV_per_magnetic_atom": -100}, "ground_state": {"method": "r²SCAN", "program": "dft", "energy_above_hull_meV_per_atom": 0, "magnetic_order": "antiferromagnetic"}, "notes_on_the_results": {"notes": ["It isn't an altermagnet, since an inversion takes one spin's atoms to the other's, which makes the two spins' bands the same at every k-point. Of the orders that were searched, the best altermagnet lies 100 meV per Mn higher. That compares the best order of each sort on the structure and k-points of the search's rougher runs, and so leaves out what each gains by relaxing.", "The remaining notes are on the crystal's structure and ground state.", "Spin–orbit coupling takes the ground state's density of states at the Fermi level from 0.61 to 2.59 per eV per atom. So large a change may come from a sharp peak, and is then unreliable."]}}